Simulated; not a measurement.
{"material": "amorphous Si₂₁Se₇₉", "family": "infrared chalcogenide glasses", "design": {"base": "Se", "second": "Si", "second_percent": 21, "third": null, "third_percent": 0, "fourth": null, "fourth_percent": 0}, "nominal_atomic_percent": {"Se": 79.0, "Si": 21.0}, "method": "One cell of this glass, which learned potentials quenched from the melt and DFT then relaxed. One cell's values scatter about the glass's. The melts were cooled under a load, which was chosen to bring six trial glasses near their measured densities. So fast a quench leaves more disorder than a real glass has, and the composition may really crystallise or unmix. VASP then calculated the cells in r²SCAN+rVV10 at one k-point, without spin. A cell counts as relaxed if no force is over 0.15 eV/Å. A learned potential proposes how the ions follow a strain or a field, and directions in which it slides are pinned. That can leave one cell's modulus a fifth too high. The moduli are Voigt's averages, an upper bound. Neighbours are counted within 0.4 Å of the sum of their covalent radii but not across four-membered rings, and their means are over the atoms. The mean bond length averages each kind of bond's median. The formation energy is from the elements' crystals and molecules, whose runs had their own cutoff and k-meshes, with no correction. The electrons' responses are plain r²SCAN's. The spectrum is of independent electrons on a finer mesh, with the empty bands raised by HSE06's shift. Tauc's line is fitted where α is 100,000 to 400,000 per cm. The index is at 1550 nm, from that spectrum alone. The index leaves out the defects' absorption, below the Tauc gap or under 0.25 eV in r²SCAN. A nearly gapless cell's index can be a fifth from the others'.", "check_against_measurements": {"summary": "Against measurements on chalcogenide films and glasses, this method's mean error, and its root-mean-square error in a change, were: density 3% low and 4% (32 cases, and 1 with no value); Young's modulus 14% low and 20% (32 cases); index 7% high and 11% (18 cases); dielectric constant κ 4% high and 24% (8 cases, and 2 with no value); Tauc gap 22% low and 29% (27 cases). Over amorphous materials of all sorts, they were 1% high and 2% for 50 bond lengths, and 1% high and 13% for 53 coordination numbers. Between like materials the Tauc gap did no better than predicting no change. There were too few cases to judge dielectric constant κ. No formation energy or thermal conductivity was compared.", "properties": {"density": {"bar": "met", "least_change_taken_as_resolved": "10%"}, "Young's modulus": {"bar": "missed, with an error in a change of 20%, against a bar of 13% and 44% for predicting no change", "least_change_taken_as_resolved": "22%"}, "refractive index": {"bar": "missed, with an error in a change of 11%, against a bar of 3.5% and 22% for predicting no change", "least_change_taken_as_resolved": "13%"}, "mean bond length": {"bar": "missed, with an error in a change of 2.7% among films, against a bar of 2% and 22% for predicting no change", "least_change_taken_as_resolved": "4%"}, "mean coordination number": {"bar": "missed, with an error in a change of 13% (15% among films), against a bar of 10% and 69% for predicting no change", "least_change_taken_as_resolved": "17%"}}, "failed": {"Tauc gap, between like materials": "an error in a change of 29%, against a bar of 9% and 24% for predicting no change"}}, "atoms_in_the_cell": {"Se": 79, "Si": 21}, "density_g_per_cm3": 3.629, "youngs_modulus_gpa": 9.767, "mean_coordination": 2.42, "mean_bond_length_angstrom": 2.312, "formation_energy_ev_per_atom": -0.226, "static_dielectric_constant": 6.191, "refractive_index": 2.236, "bulk_modulus_gpa": 8.543, "shear_modulus_gpa": 3.729, "electronic_dielectric_constant": 5.087, "hse06_gap_between_levels_at_gamma_ev": 2.056, "failures": [], "structure_from_the_learned_potential": {"cubic_cell_side_angstrom": 14.649, "positions_angstrom": {"Se": [[3.255, 10.855, 11.107], [5.872, 12.291, 14.271], [2.244, 4.014, 5.605], [10.294, 3.887, 13.958], [0.868, 0.459, 5.37], [8.777, 8.879, 8.001], [14.04, 6.448, 5.739], [7.535, 6.5, 13.164], [9.11, 0.684, 1.157], [3.8, 2.027, 11.122], [8.649, 11.073, 12.04], [2.134, 4.835, 12.406], [11.226, 5.132, 1.137], [6.793, 3.683, 0.993], [11.034, 8.954, 5.14], [4.811, 10.508, 2.687], [4.392, 6.642, 6.983], [5.339, 9.737, 11.393], [9.138, 2.527, 11.172], [13.148, 9.99, 4.989], [5.885, 13.341, 10.764], [0.932, 9.89, 2.501], [2.306, 11.374, 5.351], [13.86, 3.017, 3.698], [3.142, 13.614, 8.318], [8.188, 7.972, 10.17], [6.339, 3.242, 4.884], [9.121, 13.327, 12.57], [0.668, 8.342, 11.906], [8.183, 7.415, 0.648], [3.33, 8.815, 14.452], [5.226, 7.007, 3.788], [9.218, 13.381, 4.441], [1.47, 9.138, 7.667], [0.3, 1.554, 11.283], [13.269, 11.609, 6.678], [10.361, 5.849, 6.303], [6.657, 6.228, 9.794], [10.33, 1.111, 9.768], [5.753, 0.187, 2.142], [13.367, 5.008, 11.792], [14.646, 13.617, 14.152], [10.027, 9.571, 3.104], [11.631, 8.758, 1.564], [7.737, 11.591, 0.903], [2.92, 2.57, 2.59], [2.946, 7.254, 3.27], [4.416, 3.294, 8.019], [12.876, 8.447, 8.76], [11.774, 0.503, 12.953], [8.7, 0.745, 8.061], [2.312, 13.419, 2.361], [5.659, 3.02, 9.972], [8.432, 7.249, 6.404], [9.533, 4.829, 10.494], [9.397, 3.842, 6.97], [12.53, 12.24, 10.402], [11.253, 12.504, 1.005], [13.669, 3.011, 7.512], [0.099, 6.713, 0.338], [6.679, 1.102, 13.114], [12.222, 11.254, 12.499], [0.116, 11.76, 9.858], [11.01, 7.428, 12.894], [7.955, 13.195, 7.969], [14.462, 2.756, 14.563], [3.115, 0.465, 14.061], [5.213, 13.28, 5.024], [5.395, 8.384, 5.644], [9.314, 12.052, 6.389], [11.454, 13.934, 4.145], [5.249, 1.805, 6.411], [1.036, 5.657, 8.729], [4.578, 7.192, 9.204], [0.092, 10.438, 0.352], [5.215, 10.832, 7.895], [11.665, 0.75, 6.02], [4.699, 3.938, 14.464], [8.606, 2.772, 5.027]], "Si": [[3.956, 12.265, 6.652], [0.394, 4.673, 6.774], [9.619, 5.637, 12.622], [7.002, 1.434, 0.681], [14.64, 7.405, 7.719], [1.083, 8.589, 14.132], [12.433, 13.145, 13.788], [14.213, 10.236, 8.244], [3.071, 9.177, 2.036], [9.196, 13.205, 0.232], [4.609, 1.987, 13.235], [0.341, 6.256, 12.756], [0.295, 3.496, 12.45], [3.672, 12.193, 3.735], [13.987, 0.958, 13.282], [13.635, 1.762, 5.603], [4.364, 12.144, 9.573], [3.554, 0.542, 1.659], [1.362, 2.38, 4.236], [10.462, 7.162, 0.455], [6.438, 11.592, 12.153]]}}, "structure_relaxed_by_dft": {"cubic_cell_side_angstrom": 14.619, "positions_angstrom": {"Se": [[3.233, 10.84, 11.078], [5.878, 12.24, 14.233], [2.213, 4.037, 5.566], [10.308, 3.837, 13.883], [0.827, 0.462, 5.312], [8.584, 8.879, 7.992], [13.981, 6.466, 5.741], [7.55, 6.478, 13.126], [9.134, 0.672, 1.151], [3.796, 2.055, 11.082], [8.667, 11.024, 11.99], [2.129, 4.844, 12.402], [11.271, 5.108, 1.065], [6.877, 3.677, 0.937], [10.999, 8.976, 5.15], [4.833, 10.477, 2.724], [4.451, 6.61, 6.95], [5.317, 9.697, 11.323], [9.096, 2.486, 11.156], [13.127, 10.0, 5.027], [5.893, 13.308, 10.759], [0.925, 9.817, 2.522], [2.292, 11.42, 5.339], [13.792, 3.043, 3.676], [3.171, 13.64, 8.306], [8.143, 7.97, 10.182], [6.268, 3.213, 4.869], [9.124, 13.282, 12.553], [0.7, 8.356, 11.878], [8.19, 7.322, 0.676], [3.343, 8.848, 14.422], [5.24, 7.002, 3.781], [9.205, 13.288, 4.402], [1.488, 9.127, 7.623], [0.307, 1.564, 11.24], [13.246, 11.632, 6.707], [10.291, 5.785, 6.433], [6.587, 6.229, 9.86], [10.328, 1.084, 9.764], [5.748, 0.223, 2.139], [13.325, 5.028, 11.788], [0.025, 13.564, 14.057], [10.041, 9.589, 3.1], [11.641, 8.696, 1.598], [7.718, 11.574, 0.937], [2.877, 2.596, 2.553], [2.95, 7.201, 3.229], [4.349, 3.309, 7.993], [12.877, 8.467, 8.793], [11.749, 0.476, 12.913], [8.726, 0.73, 8.026], [2.329, 13.401, 2.339], [5.671, 2.956, 9.904], [8.369, 7.196, 6.418], [9.488, 4.773, 10.444], [9.298, 3.77, 7.048], [12.527, 12.247, 10.376], [11.268, 12.438, 0.998], [13.612, 3.02, 7.49], [0.089, 6.752, 0.349], [6.678, 1.073, 13.07], [12.177, 11.198, 12.437], [0.158, 11.757, 9.883], [10.984, 7.425, 12.839], [7.917, 13.178, 7.943], [14.386, 2.741, 14.523], [3.113, 0.477, 14.014], [5.245, 13.259, 5.016], [5.337, 8.419, 5.611], [9.253, 11.982, 6.371], [11.445, 13.841, 4.153], [5.133, 1.798, 6.371], [1.016, 5.631, 8.729], [4.51, 7.165, 9.176], [0.132, 10.474, 0.397], [5.202, 10.805, 7.891], [11.595, 0.77, 5.976], [4.738, 3.91, 14.483], [8.538, 2.729, 5.072]], "Si": [[3.966, 12.267, 6.647], [0.367, 4.682, 6.76], [9.62, 5.601, 12.575], [7.025, 1.421, 0.663], [14.618, 7.407, 7.725], [1.087, 8.616, 14.113], [12.422, 13.083, 13.73], [14.221, 10.245, 8.256], [3.087, 9.148, 2.041], [9.209, 13.156, 0.24], [4.618, 1.996, 13.197], [0.34, 6.277, 12.739], [0.287, 3.505, 12.424], [3.689, 12.19, 3.725], [13.96, 0.942, 13.228], [13.567, 1.771, 5.572], [4.358, 12.131, 9.559], [3.548, 0.577, 1.637], [1.325, 2.4, 4.208], [10.466, 7.134, 0.431], [6.451, 11.533, 12.118]]}}, "run_times": ["melt and quench on a learned NEP in LAMMPS, and an anneal on PET-MAD-S 1.6, 6 runs (100 atoms): 1,043 to 1,323 s each on 4 vCPUs (AMD EPYC).", "r²SCAN+rVV10 relaxation in VASP, 6 runs (100 atoms): 426 to 1,752 s each on 16 vCPUs (AMD EPYC, Intel Xeon).", "r²SCAN response to a field in VASP, 4 runs (100 atoms): 963 to 1,831 s each on 16 vCPUs (AMD EPYC, Intel Xeon).", "r²SCAN+rVV10 force constants in VASP, 4 runs (100 atoms): 584 to 815 s each on 16 vCPUs (AMD EPYC).", "r²SCAN+rVV10 elastic constants in VASP, 6 runs (100 atoms): 671 to 1,159 s each on 16 vCPUs (AMD EPYC, Intel Xeon).", "HSE06 levels in VASP, 4 runs (100 atoms): 189 to 225 s each on 16 vCPUs (AMD EPYC, Intel Xeon).", "r²SCAN optical spectrum in VASP, 4 runs (100 atoms): 489 to 670 s each on 16 vCPUs (AMD EPYC, Intel Xeon)."]}